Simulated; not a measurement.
{"formula": "Ga2(HPO3)3·4H2O", "space_group": "P2_1", "property": "band gap", "method": {"name": "HSE06, without phonons or spin–orbit coupling, but for the values that name the coupling", "program": "dft"}, "notes": ["Coordinates of k are in the reciprocal axes of the conventional cell."], "structure": {"cell": {"a": 7.648, "b": 10.021, "c": 8.148, "beta": 110.85}, "sites": [["Ga", "2a", 0.0668, 0, 0.0237], ["Ga", "2a", 0.4131, 0.7708, 0.6217], ["H", "2a", 0.0426, 0.7337, 0.4554], ["H", "2a", 0.1055, 0.1603, 0.3684], ["H", "2a", 0.1235, 0.8228, 0.3363], ["H", "2a", 0.1594, 0.5922, 0.2949], ["H", "2a", 0.2337, 0.4513, 0.2478], ["H", "2a", 0.2576, 0.24, 0.5117], ["H", "2a", 0.2655, 0.0274, 0.6011], ["H", "2a", 0.2745, 0.9462, 0.7719], ["H", "2a", 0.3467, 0.6732, 0.0793], ["H", "2a", 0.3857, 0.3115, 0.9259], ["H", "2a", 0.4729, 0.4584, 0.7914], ["P", "2a", 0.2221, 0.7191, 0.9173], ["P", "2a", 0.2548, 0.2762, 1.0019], ["P", "2a", 0.4542, 0.9711, 0.3421], ["O", "2a", 0.0393, 0.6435, 0.8774], ["O", "2a", 0.0856, 0.3661, 0.919], ["O", "2a", 0.1281, 0.5134, 0.22], ["O", "2a", 0.1532, 0.7495, 0.4213], ["O", "2a", 0.1506, 0.1814, 0.4938], ["O", "2a", 0.1999, 0.8698, 0.931], ["O", "2a", 0.2151, 0.1297, 0.9554], ["O", "2a", 0.241, 0.9736, 0.2612], ["O", "2a", 0.3102, 0.6897, 0.7806], ["O", "2a", 0.3274, 0.9528, 0.6784], ["O", "2a", 0.3429, 0.304, 0.1997], ["O", "2a", 0.4655, 0.5964, 0.5526], ["O", "2a", 0.4841, 0.3462, 0.5427]], "relaxed_in": "r²SCAN", "starting_structure": "a measured one from the Crystallography Open Database"}, "values": {"band_gap_eV": 7.44, "gap_type": "direct", "valence_top_at": "Γ", "conduction_bottom_at": "Γ", "least_direct_gap_eV": 7.44, "band_gap_with_spin_orbit_eV": 7.44}, "ground_state": {"method": "r²SCAN", "program": "dft", "energy_above_hull_meV_per_atom": 3, "band_gap_eV": 6.25, "magnetic_order": "none"}, "notes_on_the_results": {"notes": ["The valence bands are as high at a point near k = (0.03, 0.06, −0.2), to within 0.01 eV.", "Spin–orbit coupling doesn't change the gap in r²SCAN on this structure, and so is taken not to change HSE06's."], "on_the_method": {"known_error": "In our tests on 19 crystals other than halides to which it gave over 6 eV, HSE06 missed the measured gap, mostly an edge of absorption, by 0.65 eV on average, and was usually too narrow."}}, "run_times": {"this_property": ["HSE06 single point with band energies (58 atoms, 12 k-points, bands at 7 k-points): 2.6 min on 16 vCPUs (AMD EPYC).", "r²SCAN+SOC single point with band energies (58 atoms, 20 k-points, with a search for the band edges over many further k-points): 3.8 min on 16 vCPUs (AMD EPYC).", "Together these used 1.7 vCPU-hours.", "Of these, the runs added for a study of the band edges with spin–orbit coupling (methods run: r²SCAN+SOC) used 61 vCPU-minutes.", "A calculation may also rest on runs that weren't added for it."]}}